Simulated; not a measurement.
{"formula": "As2Se2S", "space_group": "R3m", "property": "orbital make-up of the electronic states", "method": {"name": "r²SCAN+rVV10, with Löwdin's projections of the states", "program": "our DFT code", "known_error": "In our tests on 61 crystals, our DFT code and VASP agreed within 0.05 eV on a centre and 1 point on a share nine times in ten, but another choice of orbitals often changes a share by 10 to 60% of itself, and typically moves a centre by 0.1 eV, or by 0.3 for an early metal's d and 0.7 for a metal's p."}, "notes": ["Our DFT code projects the states on free atoms' orbitals, made orthogonal by Löwdin's method, and our own script averages over energy, so counts and shares are approximate.", "A shell's centre is the mean energy of the middle 80% of its filled states, over all its element's atoms, and its marks are the means around their 10% and 90% points. Its count includes its share of the bonds, so a formally empty shell has one too.", "Energies are from the valence-band top, and states are counted down to −17 eV. A shell may have gaps between its marks, so its centre is a mean and needn't be a level. Weight in a distant band can pull a mark far out, and the centre too.", "The shares of the highest filled and the lowest empty state are means over any states that are degenerate with them. Those within 0.3 eV can differ, since a flatter band nearby can outweigh that state.", "The rest of the states lies in shells that aren't named, such as most elements' outer s, or in no orbital, as between the atoms.", "These states are calculated without spin–orbit coupling, which would split Se 4p."], "caution": "The crystal's structure or ground state is in some doubt; see the notes after the results.", "structure": {"cell": {"a": 3.719, "c": 27.732}, "sites": [["As", "3a", 0, 0, 0], ["As", "3a", 0, 0, 0.2053], ["Se", "3a", 0, 0, 0.3865], ["Se", "3a", 0, 0, 0.602], ["S", "3a", 0, 0, 0.8248]], "relaxed_in": "r²SCAN+rVV10", "starting_structure": "a calculated one from the Open Quantum Materials Database"}, "values": {"filled_shells": {"As 4s": {"electrons_per_atom": 1.9, "centre_eV": -10.35, "lower_mark_eV": -14.8, "upper_mark_eV": -1.6}, "As 4p": {"electrons_per_atom": 2.7, "centre_eV": null, "lower_mark_eV": null, "upper_mark_eV": -2.4}, "Se 4p": {"electrons_per_atom": 4.3, "centre_eV": -3.01, "lower_mark_eV": -7.1, "upper_mark_eV": -0.8}, "S 3p": {"electrons_per_atom": 4.4, "centre_eV": -3.17, "lower_mark_eV": -6.7, "upper_mark_eV": -0.8}}, "shares_within_0.3_eV_of_the_valence_band_top_percent": {"Se 4p": 49, "S 3p": 27, "As 4s": 16, "As 4p": 6, "the rest": 3}, "shares_within_0.3_eV_of_the_conduction_band_bottom_percent": {"As 4p": 64, "Se 4p": 15, "S 3p": 6, "As 4s": 1, "the rest": 13}, "shares_of_the_highest_filled_state_percent": {"Se 4p": 45, "S 3p": 33, "As 4s": 17, "As 4p": 2, "the rest": 3}, "shares_of_the_lowest_empty_state_percent": {"As 4p": 64, "Se 4p": 8, "As 4s": 2, "the rest": 26}}, "ground_state": {"method": "r²SCAN+rVV10", "program": "our DFT code", "energy_above_hull_meV_per_atom": 79, "magnetic_order": "none"}, "notes_on_the_results": {"notes": ["Part of As 4p lies far down, among the s bands, which pull its lower mark down to −11.9 eV, and can pull its centre too, which comes out at −4.89 eV, so neither is given as a value.", "The remaining notes are on the crystal's structure and ground state.", "Another structure of this formula, one from our own calculations in space group P1, lies 77 meV per atom below the crystal.", "At its size, the gap in r²SCAN+rVV10 is typically 20 to 40% too narrow, by our tests, and can be under half the real one."]}, "run_times": {"this_property": ["Our DFT code, r²SCAN+rVV10 single point with density of states (5 atoms, 9×9×9 k-mesh, 17×17×17 k-mesh for the density of states): 23 s on 16 vCPUs (AMD EPYC)."]}}